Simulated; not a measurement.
{"fragment": "Zr(CH3)", "formula": "ZrCH3", "face": "ZrSi₂(021)", "about": "Part of a network of reactions for the thermal atomic layer deposition of ZrSi2 on itself. The slab was cut from the crystal at rev-vdW-DF2's lattice (a = 3.698, b = 14.789, c = 3.674 Å), and is 8.9 Å thick, with its lowest 56% of atoms held and Si outermost. In rev-vdW-DF2 it had the lowest surface energy, by only 2.8%, of 36 endings of 9 low-index faces that aren't polar, each in its smallest cell, at chemical potentials midway between those of the film's equilibria with its two neighbouring solids. In rev-vdW-DF2's tests of this slab with Cl, CO and an adatom, a finer k-mesh than the energies' moved an energy of adsorption by up to 0.02 eV (1.3%), a wider cell (where the site was the same) by 0.03 eV (2.3%), and more held layers by 0.10 eV (7.1%), where the percentages are of those energies' mean size. By rev-vdW-DF2's static energies this ending would take up more Si even at the film's Si-poor limit, so a lone fragment here binds to a face that would probably be partly covered.", "method": "Plane-wave PAW DFT. rev-vdW-DF2 made the structures and vibrations, from starts that learned potentials proposed, and r²SCAN+rVV10, optB88-vdW and RPBE are single points on those structures. optB88-vdW is close kin to rev-vdW-DF2, so their agreement shows little, and RPBE has no dispersion, so it binds large fragments too weakly. A star marks what is adsorbed. Each fragment is alone in its cell on a clean face, where a film that grows is crowded and rough. Energies are electronic, with no zero-point energy unless they say so. The slab is Zr18Si36, with its lowest 30 atoms held, in a cell of 0.92 nm² by 25 Å, with a dipole correction. Its k-mesh is 2×2 shifted for structures and 3×3 for energies, which are extrapolated from a Gaussian smearing of 0.2 eV. Each energy had a search for lower electronic states. rev-vdW-DF2's also tested for a magnet, and the other methods have spin only where it found one. Free molecules and solids were relaxed in rev-vdW-DF2 too, in cells and meshes of their own, and each method has one cutoff for them and the slab. Atoms count as bonded within 1.22 times the sum of their covalent radii plus 0.1 Å, and hollows of different stacking aren't told apart. Wavenumbers are with the slab held still, so by the reduced mass the stretch of a bond to one of its atoms is too low, by up to about half where that atom is much the lighter.", "search": "The learned potential PET-MAD relaxed 40 starts, which were made by docking it at random sites. It then tried 16 changes to the lowest. Another learned potential relaxed 96 more starts. DFT relaxed 5 of the proposed structures.", "known_errors": ["Against 9 binding energies of H, O and small molecules on Ru, Rh and Ir, derived from measurements, the mean absolute error was 0.33 eV (29% of the mean size) in rev-vdW-DF2, 0.49 (43%) in r²SCAN+rVV10, 0.33 (29%) in optB88-vdW and 0.29 (25%) in RPBE. In rev-vdW-DF2, all of them were too strong. RPBE's error is mostly that of NH₃ and two alkanes, which it binds too weakly or not at all. In rev-vdW-DF2, 7 differences between them of over 0.2 eV (0.61 on average) were 25% off, and 100% had the right sign. So rev-vdW-DF2 missed our pass mark (0.2 eV and 25%, with differences under 50% off and 85% right in sign). Trends between faces are barely tested. No measured case had a halogen, a precursor or a large ligand, or was on Mo or a compound.", "In all 26 whole reactions that were checked against tabulated enthalpies (of metal halides, carbonyls and RuO₄), all four methods put the way from the gaseous precursor to the film too far uphill, by a mean 1.6 to 1.9 eV a molecule (47% to 57% of the mean size). Their spread doesn't show this error, and how it's shared among the steps is unknown.", "A random 75 early fragments were searched again, about three times as hard and from another seed. In rev-vdW-DF2 that found a state over 0.1 eV lower (3% of a mean formation energy) in 6 of them, by at most 0.8 eV. The larger ones among them had had about 50 to 65 starts on PET-MAD, where later ones have 112."], "formation_energy_eV": {"reaction": "Zr(solid) + CH4(g) → Zr(CH3)* + 0.5 H2(g)", "rev-vdW-DF2": -0.29, "r²SCAN+rVV10": -0.45, "optB88-vdW": -0.3, "RPBE": -0.13, "range": "0.32 eV, 109% of their mean size (0.16 eV without RPBE)", "signs": "agree"}, "in_rev-vdW-DF2": {"bonded": "Zr to 4 Si and 2 Zr", "bonds_to_the_slab_Å": {"Zr1–Si(s)": [2.66, 2.66, 2.88, 3.15], "Zr1–Zr(s)": [3.13, 3.13]}, "own_bonds_Å": {"Zr1–C2": 2.22, "C2–H3": 1.11, "C2–H4": 1.1, "C2–H5": 1.1}, "bader_charge_e": 0.9, "bader_charges_e": {"Zr1": 1.43, "C2": -0.53, "H3": -0.01, "H4": 0.0, "H5": 0.0}, "work_function_eV": {"clean": 4.95, "with_it": 4.79}, "d_band_centre_of_the_bonded_atoms_when_clean_eV": 1.31, "largest_move_of_a_slab_atom_Å": 0.15, "wavenumbers_cm-1": "50 69 97 128 142 172 298 337 474 1090 1348 1360 2873 2954 2985", "poses_and_their_eV_above_it_on_the_structures_mesh": [["Zr to 4 Si and 2 Zr", 0.0], ["Zr to 3 Si and 3 Zr; C to 1 Zr", 0.22], ["Zr to 4 Si and 3 Zr; C to 1 Zr", 0.27], ["Zr to 4 Si and 3 Zr; C to 1 Si", 0.28]], "structure_Å": "Zr1 0.00 0.00 0.84; C2 -0.53 0.36 2.97; H3 0.25 -0.16 3.57; H4 -0.52 1.42 3.26; H5 -1.51 -0.06 3.26; Si(s) 0.44 -0.30 -1.99; Zr(s) -2.26 -0.82 -1.16; Zr(s) -0.09 2.40 -1.16; Si(s) 2.20 0.85 -0.38; Si(s) 0.04 -2.36 -0.38; Si(s) -2.52 1.70 0.03"}, "run_times": ["a search for a fragment's poses with the learned potential PET-MAD (59 atoms): 128 s on 16 vCPUs (AMD EPYC).", "relaxations with a learned potential, and not DFT (59 atoms): 15 s on one shared H100.", "rev-vdW-DF2 relaxation of a slab, 6 runs (54 to 59 atoms): 18 to 172 s each on 16 vCPUs (AMD EPYC, Intel Xeon).", "rev-vdW-DF2 single point on a slab, with a search for lower electronic states, 3 runs (54 to 59 atoms): 11 to 97 s each on 16 vCPUs (AMD EPYC).", "r²SCAN+rVV10 single point on a slab, with a search for lower electronic states, 2 runs (54 to 59 atoms): 56 to 105 s each on 16 vCPUs (AMD EPYC, Intel Xeon).", "optB88-vdW single point on a slab, with a search for lower electronic states, 2 runs (54 to 59 atoms): 36 to 50 s each on 16 vCPUs (AMD EPYC, Intel Xeon).", "RPBE single point on a slab, with a search for lower electronic states, 2 runs (54 to 59 atoms): 16 to 30 s each on 16 vCPUs (AMD EPYC, Intel Xeon).", "rev-vdW-DF2 force constants of an adsorbate by finite differences in the DFT code (59 atoms): 240 s on 16 vCPUs (Intel Xeon)."]}